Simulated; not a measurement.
{"formula": "NiPtIrO6", "space_group": "P-31c", "property": "surface energy and work function", "of": {"face": "(1 0 -1 2)", "termination": "half a plane of O, with 2 O at 1.04 Å, half a plane of O at 1.52 Å and PtIr at 1.76 Å beneath it as cut"}, "method": {"name": "r²SCAN on a slab", "program": "dft", "known_error": "In our r²SCAN tests on four faces of Fe and Ni, work functions were 0.25 to 1.0 eV too low, and Fe's mean surface energy matched measurement; other magnets' are untested."}, "notes": ["The slab was started in the crystal's magnetic order, and no other was tried at the face.", "The surface stress is rough: in our test on one face of a metal, it went from 0.8 to 1.9 N/m with the mesh and the thickness.", "The moments are sizes, for each element's outermost atoms, however deep those lie. Each is within a sphere whose radius is about 0.4 of its atom's shortest bond, so a change in that bond at the face changes the value by that alone.", "The cut isn't flat, but goes round some atoms.", "The cut breaks 9.6 Ni–O (2.06 Å) and 6.4 Pt–O (1.99 Å) bonds per nm², for the two new faces together.", "The slab's atoms weren't shaken in DFT, so any distortion that orders the orbitals at the face may have been missed. In our tests with a U on six faces whose ions have a choice of orbitals, shaking lowered two surface energies, by 12 and 23%.", "The slab is bare and stoichiometric. A learned potential (PET-OMat) chose its cut and starting positions, from which r²SCAN relaxed it. A reconstruction may have been missed, and no other thickness was tried.", "The values leave out spin–orbit coupling.", "The remaining notes are on the crystal's structure and ground state.", "Without a U, r²SCAN can turn an insulating oxide or halide with moments into a metal.", "The magnetic orders were compared without spin–orbit coupling, which is strong on Ir, and can change which is lowest.", "r²SCAN can give a metal moments that are too large, or that the real one lacks, and can choose the wrong order."], "caution": "Some of these results are doubtful; see the notes after them.", "structure": {"cell": {"a": 5.076, "c": 8.552}, "sites": [["Ni", "2b", 0, 0, 0], ["Pt", "2c", "1/3", "2/3", 0.25], ["Ir", "2d", "2/3", "1/3", 0.25], ["O", "12i", 0.0077, 0.3507, 0.6261]], "relaxed_in": "r²SCAN", "starting_structure": "a calculated one from the Alexandria database", "slab": {"atoms": 72, "thickness_A": 12.3, "surface_cell": {"a": 5.08, "b": 12.27, "gamma": 90.0}}}, "values": {"surface_energy_J_per_m2": 1.23, "work_function_eV": 6.74, "tensile_surface_stress_averaged_over_directions_N_per_m": 1.0, "outer_atoms_move_out_from_slab_middle_A": {"O": 0.07}, "moment_within_spheres_of_topmost_atoms_μB": {"Ir": 0.46, "Ni": 1.46}, "their_moment_within_spheres_in_the_crystal_μB": {"Ir": 0.9, "Ni": 1.49}}, "ground_state": {"method": "r²SCAN", "program": "dft", "energy_above_hull_meV_per_atom": 121, "magnetic_order": "ferrimagnetic", "kind_of_order_is_decided_in_this_method": false}, "notes_on_the_results": {"notes": ["In r²SCAN+U (U = 2.4 eV on Ni) the crystal is a metal. Here it's relaxed and cut without the U, which our slabs keep only for closed shells, or for magnets with a clear gap. The slab's d or f electrons may still have settled in other orbitals than the crystal's, which isn't checked directly.", "Another cut of this face gives 1.12 J/m².", "The remaining notes are on the crystal's structure and ground state.", "The magnetic order is undecided, since the lowest states are too close to rank with confidence.", "The Ni and Ir ions lie on a symmetry axis and, by a rough count from the net moment, may have their d level partly filled, and no run started from a Jahn–Teller distortion that alternates from ion to ion. So r²SCAN could have missed a gap that needs such a distortion, or an order of the orbitals or charges.", "Spin–orbit coupling takes the ground state's density of states at the Fermi level from 0.19 to 0.33 per eV per atom."]}, "run_times": {"this_property": ["The learned potential PET-OMat, first guess at the structure, which DFT may not use (18 atoms): 10 s on 4 vCPUs (AMD EPYC).", "The learned potential PET-OMat, screening and relaxations of candidate slabs, 4 runs: from 1.9 min (at most 96 atoms, 1 face) to 6.8 min (at most 96 atoms, 11 faces) on 16 vCPUs (AMD EPYC), summing to 16 min.", "r²SCAN relaxation in a fixed cell, 5 runs (spin-polarised, cell with vacuum): from 2.3 min (36 atoms, 64 k-points, 6 steps) to 5.7 min (72 atoms, 24 k-points, 8 steps) on 16 vCPUs, summing to 17 min.", "r²SCAN single point, 9 runs (spin-polarised): from 40 s (18 atoms, 968 k-points) to 11 min (72 atoms, 55 k-points, cell with vacuum) on 16 vCPUs, summing to 33 min.", "Together these used 18 vCPU-hours.", "These runs were for 5 cuts of its faces together."]}}